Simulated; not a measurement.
{"formula": "SrNb(PO4)2", "space_group": "C2/m", "property": "refractive index and optical absorption", "method": {"name": "r²SCAN by independent particles, moved to HSE06's gap, without excitons, local fields, phonons or spin–orbit coupling", "program": "dft", "known_error": "We have no test on magnets, and in our tests on 54 other crystals with direct gaps over 1.2 eV, it missed the refractive index measured below the gap by 3% on average."}, "notes": ["The onsets share the error of HSE06's gap. In our one test on a magnet of a 4d or 5d metal HSE06's gap was about 2 eV wider than the measured one, and in 44 magnetic insulators of 3d metals it missed by 0.7 eV on average.", "The remaining notes are on the crystal's structure and ground state.", "r²SCAN can choose the wrong magnetic order, or give one to a crystal that really has none."], "caution": "Some of these results are doubtful; see the notes after them.", "values": {"refractive_index_at_long_wavelengths": 1.74, "electronic_permittivity": 3.02, "refractive_index_at_589_nm": 1.78, "refractive_index_at_589_nm_by_polarisation": {"at 24° from c": 1.74, "at 8° from b": 1.77, "at 28° from a": 1.81}, "birefringence_at_long_wavelengths": 0.061, "birefringence_at_589_nm": 0.076, "abbe_number": null, "onset_of_direct_absorption_at_1_per_μm_eV": 2.44, "onset_above_band_gap_eV": 0.11, "onset_of_direct_absorption_at_10_per_μm_eV": 3.52, "direct_absorption_at_589_nm_per_μm": 0, "efficiency_of_an_ideal_solar_cell_0.5_μm_thick_by_direct_absorption_percent": 5.0}, "structure": {"cell": {"a": 8.212, "b": 5.306, "c": 7.539, "beta": 93.9}, "sites": [["Sr", "2a", 0, 0, 0], ["Nb", "2c", 0, 0, 0.5], ["P", "4i", 0.3657, 0, 0.7266], ["O", "4i", 0.2338, 0, 0.5688], ["O", "4i", 0.2976, 0, 0.9067], ["O", "8j", 0.0306, 0.2596, 0.2952]], "relaxed_in": "r²SCAN", "starting_structure": "a calculated one from the Alexandria database"}, "ground_state": {"method": "r²SCAN", "program": "dft", "energy_above_hull_meV_per_atom": 33, "magnetic_order": "antiferromagnetic"}, "notes_on_the_results": {"notes": ["Every transition is moved up by 1.37 eV, which makes the least direct gap 2.41 eV, as in HSE06. The band gap in HSE06 is 2.32 eV, and without phonons nothing is absorbed between the two.", "The transition across r²SCAN's least direct gap is forbidden or nearly so: its Kane energy 2|p|²/m is under 0.01 eV. No transition at that point up to 3.0 eV higher has a mean Kane energy of 1 eV.", "Some polarisation reaches 1 per μm at 2.42 eV, and each has done so by 3.53 eV. But they don't all reach it at once until 5.53 eV.", "Up to 9 eV, the mean ε₂, smoothed, has peaks of 0.15 at 3.0 eV, 0.77 at 3.6 eV, 2.7 at 6.4 eV and 1.6 at 8.6 eV.", "The mean index doesn't rise from 656 nm to 486, where it is 1.77 and 1.76, so it has no Abbe number.", "Sunlight (AM1.5G) offers 8.6 mA/cm² above the band gap of 2.32 eV, of which a film 500 nm thick on a mirror, with no reflection at its front, absorbs 2.7 by direct transitions. With only the radiative loss of a perfect absorber with that gap, a film's efficiency would be 5.0%. That is as uncertain as the absorption near the edge.", "The shift exceeds the gap that it corrects, so the strength of the absorption near the edge is uncertain. Where that absorption is strong, the index is uncertain too, even at long wavelengths. In a magnet one shift for all transitions is crude, and those within an ion's own shell, which colour many such crystals, are missing.", "The remaining notes are on the crystal's structure and ground state.", "Without a U, the gap in r²SCAN of a compound with moments on an open d shell can be several times too narrow."]}, "run_times": {"this_property": ["HSE06 single point with band energies (24 atoms, 32 k-points, bands at 1 k-point, spin-polarised): 75 s on 16 vCPUs (AMD EPYC).", "r²SCAN single point with independent-particle optics, 2 runs (24 atoms, 128 k-points, spin-polarised): 52 s (1 k-point for the optics, 51 empty bands) and 28 min (91 empty bands) on 16 vCPUs (AMD EPYC).", "Together these used 8.0 vCPU-hours."]}}